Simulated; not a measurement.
{"material": "amorphous Ta₀.₆B₀.₄O₂.₁ on GaN", "family": "amorphous insulators on GaN and silicon carbide", "design": {"channel": "GaN", "host": "Ta", "guest": "B", "share": 0.4, "nitrogen": 0}, "what": "one periodic stack of amorphous Ta₀.₆B₀.₄O₂.₁ and GaN(0001), with two interfaces", "formula": "Ga120Ta22B14H18N120O85", "method": "Quenched from the melt with the learned potential PET-MAD, and partly relaxed in r²SCAN with the channel's inner planes held. The barriers use this stack's line-up, HSE06 edges for the channel, and dielectric-dependent PBE0 edges for the vibrating glass. The channel is two mirrored halves, whose backs are capped with hydrogen and face each other across a gap.", "check_against_measurements": {"summary": "Barriers for holes were compared with 18 photoemission values from three groups, mostly of simple oxides on GaN. A change of insulator within one group's values was 0.63 eV off, against 1.03 eV for predicting no change, but among the metal oxides alone it was hardly better than predicting no change. Barriers for electrons failed the same check (1.6 eV off, no better than no change), and oxynitrides, the interface's own dipole and the other properties are unchecked.", "properties": {"barrier for holes": {"bar": "missed, with an error in a change of 0.63 eV, where 0.5 was allowed and predicting no change gives 1.03", "least_change_taken_as_resolved": "0.65 eV"}}, "failed": {"barrier for electrons": "an error in a change of 1.63 eV, against a bar of 0.50 and 1.60 for predicting no change"}}, "known_limit": "Against 12 measured cases on GaN and SiC, ten of this method's conduction edges were within about 0.8 eV, as often high as low. MgO's was about 3 eV too low, and that of an oxide of Al and Ti 1.5 eV too high. So a change in the barrier for electrons between insulators was no better than predicting none.", "caveats": ["By our own rule, a cell is partly crystallised if its cations' strongest Bragg peak is over half a perfect crystal's. Glassy ones have 0.15 to 0.4 of it, and some lie between.", "The hybrid's gaps of these glasses can miss those of real films by about 2 eV either way. Silica's is 9.9 eV against a measured 8.9 (Afanas'ev and Stesmans, 2000), and MgO's barriers on GaN are 2.3 eV for holes and 0.1 for electrons, against a measured 1.2 and 2.8 (Supardan and colleagues, 2019)."], "against_photoemission": "This very pair wasn't compared. In the check's Ta₂O₅ on GaN, the insulator's conduction edge over the channel's valence edge is 0.78 eV above one group's measured value, and the barrier for holes is 0.44 eV above one group's measured value. This design may miss by another amount.", "quench_ps": 13.8, "partly_crystallised": false, "strongest_bragg_peak_of_the_cations": 0.248, "barriers_ev": {"electrons": 1.699, "holes": 1.597}, "r2scan_gap_at_one_k_point_ev": 2.36, "largest_force_left_ev_angstrom": 0.119, "structure_from_learned_potential": {"lattice_angstrom": [[9.567, 5.524, 0.0], [-9.567, 5.524, 0.0], [0.0, 0.0, 47.649]], "sites_fractional": [["Ga", 0.9976, 0.5006, 0.587], ["Ga", 0.1732, 0.8374, 0.5874], ["Ga", 0.9928, 0.9947, 0.5884], ["Ga", 0.1662, 0.3375, 0.5892], ["Ga", 0.3359, 0.6663, 0.5874], ["Ga", 0.3327, 0.1696, 0.5883], ["Ga", 0.4961, 0.4896, 0.5914], ["Ga", 0.657, 0.8279, 0.5894], ["Ga", 0.4966, 0.003, 0.5848], ["Ga", 0.6638, 0.3259, 0.5898], ["Ga", 0.8335, 0.6695, 0.5897], ["Ga", 0.838, 0.1629, 0.5876], ["N", 0.1687, 0.6672, 0.5749], ["N", 0.3325, 0.0058, 0.573], ["N", 0.1595, 0.1658, 0.5767], ["N", 0.3365, 0.5, 0.5752], ["N", 0.4964, 0.8347, 0.5745], ["N", 0.5028, 0.3311, 0.5748], ["N", 0.6611, 0.662, 0.5772], ["N", 0.8258, 0.9898, 0.5747], ["N", 0.6714, 0.1641, 0.5747], ["N", 0.8283, 0.499, 0.5767], ["N", 0.003, 0.8339, 0.5755], ["N", 0.9989, 0.3341, 0.5747], ["Ga", 0.1674, 0.667, 0.534], ["Ga", 0.3328, 0.0012, 0.5331], ["Ga", 0.1657, 0.1667, 0.5349], ["Ga", 0.3344, 0.4997, 0.5345], ["Ga", 0.4999, 0.8332, 0.5337], ["Ga", 0.5008, 0.3335, 0.5345], ["Ga", 0.6652, 0.6653, 0.5355], ["Ga", 0.832, 0.9982, 0.5341], ["Ga", 0.668, 0.1673, 0.534], ["Ga", 0.8318, 0.4997, 0.5349], ["Ga", 0.0004, 0.8335, 0.5344], ["Ga", 0.0003, 0.3334, 0.5341], ["N", 0.0, 0.5, 0.5209], ["N", 0.1667, 0.8333, 0.5209], ["N", 0.0, 0.0, 0.5209], ["N", 0.1667, 0.3333, 0.5209], ["N", 0.3333, 0.6667, 0.5209], ["N", 0.3333, 0.1667, 0.5209], ["N", 0.5, 0.5, 0.5209], ["N", 0.6667, 0.8333, 0.5209], ["N", 0.5, 0.0, 0.5209], ["N", 0.6667, 0.3333, 0.5209], ["N", 0.8333, 0.6667, 0.5209], ["N", 0.8333, 0.1667, 0.5209], ["Ga", 0.0, 0.5, 0.4798], ["Ga", 0.1667, 0.8333, 0.4798], ["Ga", 0.0, 0.0, 0.4798], ["Ga", 0.1667, 0.3333, 0.4798], ["Ga", 0.3333, 0.6667, 0.4798], ["Ga", 0.3333, 0.1667, 0.4798], ["Ga", 0.5, 0.5, 0.4798], ["Ga", 0.6667, 0.8333, 0.4798], ["Ga", 0.5, 0.0, 0.4798], ["Ga", 0.6667, 0.3333, 0.4798], ["Ga", 0.8333, 0.6667, 0.4798], ["Ga", 0.8333, 0.1667, 0.4798], ["N", 0.1667, 0.6667, 0.4664], ["N", 0.3333, 1.0, 0.4664], ["N", 0.1667, 0.1667, 0.4664], ["N", 0.3333, 0.5, 0.4664], ["N", 0.5, 0.8333, 0.4664], ["N", 0.5, 0.3333, 0.4664], ["N", 0.6667, 0.6667, 0.4664], ["N", 0.8333, 1.0, 0.4664], ["N", 0.6667, 0.1667, 0.4664], ["N", 0.8333, 0.5, 0.4664], ["N", 0.0, 0.8333, 0.4664], ["N", 1.0, 0.3333, 0.4664], ["Ga", 0.1667, 0.6667, 0.4253], ["Ga", 0.3333, 1.0, 0.4253], ["Ga", 0.1667, 0.1667, 0.4253], ["Ga", 0.3333, 0.5, 0.4253], ["Ga", 0.5, 0.8333, 0.4253], ["Ga", 0.5, 0.3333, 0.4253], ["Ga", 0.6667, 0.6667, 0.4253], ["Ga", 0.8333, 1.0, 0.4253], ["Ga", 0.6667, 0.1667, 0.4253], ["Ga", 0.8333, 0.5, 0.4253], ["Ga", 0.0, 0.8333, 0.4253], ["Ga", 1.0, 0.3333, 0.4253], ["N", 0.0, 0.5, 0.4119], ["N", 0.1667, 0.8333, 0.4119], ["N", 0.0, 0.0, 0.4119], ["N", 0.1667, 0.3333, 0.4119], ["N", 0.3333, 0.6667, 0.4119], ["N", 0.3333, 0.1667, 0.4119], ["N", 0.5, 0.5, 0.4119], ["N", 0.6667, 0.8333, 0.4119], ["N", 0.5, 0.0, 0.4119], ["N", 0.6667, 0.3333, 0.4119], ["N", 0.8333, 0.6667, 0.4119], ["N", 0.8333, 0.1667, 0.4119], ["Ga", 0.0, 0.5, 0.3708], ["Ga", 0.1667, 0.8333, 0.3708], ["Ga", 0.0, 0.0, 0.3708], ["Ga", 0.1667, 0.3333, 0.3708], ["Ga", 0.3333, 0.6667, 0.3708], ["Ga", 0.3333, 0.1667, 0.3708], ["Ga", 0.5, 0.5, 0.3708], ["Ga", 0.6667, 0.8333, 0.3708], ["Ga", 0.5, 0.0, 0.3708], ["Ga", 0.6667, 0.3333, 0.3708], ["Ga", 0.8333, 0.6667, 0.3708], ["Ga", 0.8333, 0.1667, 0.3708], ["N", 0.1667, 0.6667, 0.3574], ["N", 0.3333, 1.0, 0.3574], ["N", 0.1667, 0.1667, 0.3574], ["N", 0.3333, 0.5, 0.3574], ["N", 0.5, 0.8333, 0.3574], ["N", 0.5, 0.3333, 0.3574], ["N", 0.6667, 0.6667, 0.3574], ["N", 0.8333, 1.0, 0.3574], ["N", 0.6667, 0.1667, 0.3574], ["N", 0.8333, 0.5, 0.3574], ["N", 0.0, 0.8333, 0.3574], ["N", 1.0, 0.3333, 0.3574], ["H", 0.3333, 1.0, 0.336], ["H", 0.1667, 0.1667, 0.336], ["H", 0.3333, 0.5, 0.336], ["H", 0.5, 0.8333, 0.336], ["H", 0.6667, 0.6667, 0.336], ["H", 0.6667, 0.1667, 0.336], ["H", 0.8333, 0.5, 0.336], ["H", 0.0, 0.8333, 0.336], ["H", 1.0, 0.3333, 0.336], ["Ga", 0.9937, 0.505, 0.9979], ["Ga", 0.1731, 0.8415, 0.9988], ["Ga", 0.9984, 0.997, 0.0032], ["Ga", 0.1602, 0.3314, 0.0017], ["Ga", 0.3397, 0.6672, 0.9993], ["Ga", 0.329, 0.1701, 0.9987], ["Ga", 0.4999, 0.499, 0.0001], ["Ga", 0.6667, 0.8363, 0.0002], ["Ga", 0.4985, 0.9959, 0.0015], ["Ga", 0.6624, 0.3297, 0.0029], ["Ga", 0.8324, 0.6689, 0.9988], ["Ga", 0.8336, 0.1686, 0.0018], ["N", 0.1695, 0.669, 0.0107], ["N", 0.3369, 0.0075, 0.0136], ["N", 0.1637, 0.1666, 0.0145], ["N", 0.3308, 0.4965, 0.013], ["N", 0.5002, 0.8321, 0.0149], ["N", 0.4954, 0.3315, 0.0143], ["N", 0.6657, 0.6682, 0.013], ["N", 0.8332, 0.0016, 0.0144], ["N", 0.6648, 0.1636, 0.0151], ["N", 0.8278, 0.5013, 0.0136], ["N", 0.0022, 0.8301, 0.0137], ["N", 0.9972, 0.3408, 0.0135], ["Ga", 0.1672, 0.6671, 0.0532], ["Ga", 0.334, 0.0016, 0.0543], ["Ga", 0.1673, 0.1669, 0.0549], ["Ga", 0.3335, 0.4998, 0.0542], ["Ga", 0.5003, 0.8331, 0.055], ["Ga", 0.4986, 0.3326, 0.0547], ["Ga", 0.6669, 0.6668, 0.054], ["Ga", 0.8328, 1.0, 0.055], ["Ga", 0.6661, 0.1658, 0.0552], ["Ga", 0.8331, 0.5007, 0.0544], ["Ga", 0.0005, 0.832, 0.0545], ["Ga", 0.9995, 0.335, 0.0544], ["N", 0.0, 0.5, 0.0679], ["N", 0.1667, 0.8333, 0.0679], ["N", 0.0, 0.0, 0.0679], ["N", 0.1667, 0.3333, 0.0679], ["N", 0.3333, 0.6667, 0.0679], ["N", 0.3333, 0.1667, 0.0679], ["N", 0.5, 0.5, 0.0679], ["N", 0.6667, 0.8333, 0.0679], ["N", 0.5, 0.0, 0.0679], ["N", 0.6667, 0.3333, 0.0679], ["N", 0.8333, 0.6667, 0.0679], ["N", 0.8333, 0.1667, 0.0679], ["Ga", 0.0, 0.5, 0.109], ["Ga", 0.1667, 0.8333, 0.109], ["Ga", 0.0, 0.0, 0.109], ["Ga", 0.1667, 0.3333, 0.109], ["Ga", 0.3333, 0.6667, 0.109], ["Ga", 0.3333, 0.1667, 0.109], ["Ga", 0.5, 0.5, 0.109], ["Ga", 0.6667, 0.8333, 0.109], ["Ga", 0.5, 0.0, 0.109], ["Ga", 0.6667, 0.3333, 0.109], ["Ga", 0.8333, 0.6667, 0.109], ["Ga", 0.8333, 0.1667, 0.109], ["N", 0.1667, 0.6667, 0.1224], ["N", 0.3333, 1.0, 0.1224], ["N", 0.1667, 0.1667, 0.1224], ["N", 0.3333, 0.5, 0.1224], ["N", 0.5, 0.8333, 0.1224], ["N", 0.5, 0.3333, 0.1224], ["N", 0.6667, 0.6667, 0.1224], ["N", 0.8333, 1.0, 0.1224], ["N", 0.6667, 0.1667, 0.1224], ["N", 0.8333, 0.5, 0.1224], ["N", 0.0, 0.8333, 0.1224], ["N", 1.0, 0.3333, 0.1224], ["Ga", 0.1667, 0.6667, 0.1635], ["Ga", 0.3333, 1.0, 0.1635], ["Ga", 0.1667, 0.1667, 0.1635], ["Ga", 0.3333, 0.5, 0.1635], ["Ga", 0.5, 0.8333, 0.1635], ["Ga", 0.5, 0.3333, 0.1635], ["Ga", 0.6667, 0.6667, 0.1635], ["Ga", 0.8333, 1.0, 0.1635], ["Ga", 0.6667, 0.1667, 0.1635], ["Ga", 0.8333, 0.5, 0.1635], ["Ga", 0.0, 0.8333, 0.1635], ["Ga", 1.0, 0.3333, 0.1635], ["N", 0.0, 0.5, 0.177], ["N", 0.1667, 0.8333, 0.177], ["N", 0.0, 0.0, 0.177], ["N", 0.1667, 0.3333, 0.177], ["N", 0.3333, 0.6667, 0.177], ["N", 0.3333, 0.1667, 0.177], ["N", 0.5, 0.5, 0.177], ["N", 0.6667, 0.8333, 0.177], ["N", 0.5, 0.0, 0.177], ["N", 0.6667, 0.3333, 0.177], ["N", 0.8333, 0.6667, 0.177], ["N", 0.8333, 0.1667, 0.177], ["Ga", 0.0, 0.5, 0.218], ["Ga", 0.1667, 0.8333, 0.218], ["Ga", 0.0, 0.0, 0.218], ["Ga", 0.1667, 0.3333, 0.218], ["Ga", 0.3333, 0.6667, 0.218], ["Ga", 0.3333, 0.1667, 0.218], ["Ga", 0.5, 0.5, 0.218], ["Ga", 0.6667, 0.8333, 0.218], ["Ga", 0.5, 0.0, 0.218], ["Ga", 0.6667, 0.3333, 0.218], ["Ga", 0.8333, 0.6667, 0.218], ["Ga", 0.8333, 0.1667, 0.218], ["N", 0.1667, 0.6667, 0.2315], ["N", 0.3333, 1.0, 0.2315], ["N", 0.1667, 0.1667, 0.2315], ["N", 0.3333, 0.5, 0.2315], ["N", 0.5, 0.8333, 0.2315], ["N", 0.5, 0.3333, 0.2315], ["N", 0.6667, 0.6667, 0.2315], ["N", 0.8333, 1.0, 0.2315], ["N", 0.6667, 0.1667, 0.2315], ["N", 0.8333, 0.5, 0.2315], ["N", 0.0, 0.8333, 0.2315], ["N", 1.0, 0.3333, 0.2315], ["H", 0.3333, 1.0, 0.2529], ["H", 0.1667, 0.1667, 0.2529], ["H", 0.3333, 0.5, 0.2529], ["H", 0.5, 0.8333, 0.2529], ["H", 0.6667, 0.6667, 0.2529], ["H", 0.6667, 0.1667, 0.2529], ["H", 0.8333, 0.5, 0.2529], ["H", 0.0, 0.8333, 0.2529], ["H", 1.0, 0.3333, 0.2529], ["O", 0.9484, 0.5287, 0.9617], ["O", 0.1525, 0.4459, 0.8789], ["O", 0.6616, 0.2738, 0.6268], ["Ta", 0.8884, 0.2137, 0.7439], ["B", 0.7844, 0.899, 0.8501], ["Ta", 0.5212, 0.3467, 0.9371], ["O", 0.8594, 0.2633, 0.8625], ["O", 0.8877, 0.5519, 0.8475], ["Ta", 0.1574, 0.5258, 0.646], ["O", 0.6128, 0.8257, 0.6275], ["O", 0.1861, 0.0842, 0.8315], ["O", 0.0584, 0.1993, 0.8303], ["B", 0.8917, 0.8216, 0.6429], ["B", 0.1735, 0.6704, 0.7762], ["O", 0.9346, 0.0213, 0.9187], ["O", 0.0591, 0.6838, 0.7693], ["O", 0.5088, 0.2083, 0.7142], ["Ta", 0.0701, 0.5463, 0.7067], ["O", 0.3017, 0.7878, 0.7801], ["O", 0.4639, 0.1347, 0.9283], ["O", 0.3793, 0.6186, 0.9066], ["O", 0.3025, 0.1981, 0.9601], ["O", 0.2904, 0.2524, 0.7275], ["O", 0.1967, 0.6844, 0.673], ["Ta", 0.1978, 0.629, 0.9055], ["O", 0.4774, 0.031, 0.6241], ["O", 0.7387, 0.236, 0.9102], ["B", 0.1428, 0.3717, 0.94], ["B", 0.6035, 0.1464, 0.638], ["B", 0.3993, 0.3117, 0.6408], ["O", 0.117, 0.059, 0.6881], ["O", 0.9329, 0.9595, 0.6288], ["O", 0.3344, 0.187, 0.6261], ["O", 0.9986, 0.9858, 0.9647], ["O", 0.624, 0.2773, 0.9654], ["O", 0.5531, 0.0637, 0.8612], ["Ta", 0.5162, 0.7842, 0.9338], ["Ta", 0.9128, 0.7222, 0.8369], ["B", 0.8926, 0.0561, 0.6402], ["O", 0.8026, 0.9481, 0.8231], ["O", 0.0102, 0.397, 0.7332], ["O", 0.1482, 0.4935, 0.9372], ["Ta", 0.9348, 0.0906, 0.8], ["O", 0.1158, 0.7363, 0.9216], ["B", 0.163, 0.1858, 0.8427], ["O", 0.1816, 0.3952, 0.6258], ["O", 0.7071, 0.4615, 0.9242], ["O", 0.8556, 0.7108, 0.6269], ["O", 0.802, 0.0653, 0.7725], ["O", 0.0663, 0.4182, 0.6771], ["O", 0.8928, 0.8229, 0.671], ["O", 0.8111, 0.1742, 0.9636], ["O", 0.6506, 0.7484, 0.9154], ["Ta", 0.9373, 0.9511, 0.7021], ["O", 0.9646, 0.8502, 0.7331], ["O", 0.6894, 0.8506, 0.9614], ["O", 0.0406, 0.4443, 0.8219], ["Ta", 0.1201, 0.125, 0.9377], ["O", 0.4571, 0.0221, 0.7664], ["O", 0.7557, 0.9645, 0.8704], ["O", 0.2657, 0.9633, 0.7151], ["O", 0.8876, 0.1507, 0.624], ["O", 0.8448, 0.7008, 0.9602], ["Ta", 0.6539, 0.1396, 0.944], ["O", 0.1007, 0.8487, 0.84], ["Ta", 0.0266, 0.8388, 0.7687], ["Ta", 0.2941, 0.9503, 0.9259], ["Ta", 0.7133, 0.1067, 0.881], ["B", 0.341, 0.9604, 0.6376], ["O", 0.1664, 0.2996, 0.9186], ["O", 0.6278, 0.9841, 0.9162], ["O", 0.7396, 0.13, 0.7137], ["O", 0.4127, 0.6748, 0.9641], ["O", 0.1603, 0.6599, 0.8681], ["O", 0.5058, 0.9427, 0.7129], ["Ta", 0.9057, 0.5928, 0.9289], ["Ta", 0.3374, 0.4438, 0.8823], ["O", 0.3467, 0.9789, 0.6657], ["O", 0.4371, 0.3773, 0.9065], ["O", 0.358, 0.681, 0.6285], ["O", 0.2386, 0.2633, 0.8641], ["O", 0.4719, 0.4415, 0.6285], ["B", 0.4886, 0.7737, 0.641], ["O", 0.5208, 0.4714, 0.9627], ["O", 0.4496, 0.5385, 0.8552], ["O", 0.9582, 0.1114, 0.7248], ["O", 0.9622, 0.5008, 0.9006], ["O", 0.386, 0.2982, 0.6697], ["O", 0.225, 0.8698, 0.6242], ["O", 0.8873, 0.7324, 0.7987], ["O", 0.8579, 0.0405, 0.6682], ["Ta", 0.6658, 0.9757, 0.6856], ["O", 0.7281, 0.8741, 0.7062], ["O", 0.1581, 0.5409, 0.7796], ["O", 0.0086, 0.2923, 0.7833], ["O", 0.2202, 0.9498, 0.7751], ["O", 0.0165, 0.0013, 0.7831], ["B", 0.4075, 0.007, 0.8613], ["O", 0.805, 0.7872, 0.855], ["Ta", 0.3145, 0.1659, 0.6999], ["Ta", 0.8276, 0.8373, 0.934], ["B", 0.2156, 0.9831, 0.8365], ["O", 0.8913, 0.7445, 0.91], ["O", 0.7356, 0.2551, 0.7553], ["B", 0.0701, 0.4268, 0.795], ["O", 0.0212, 0.5279, 0.6252], ["O", 0.3592, 0.812, 0.9202], ["O", 0.2304, 0.9054, 0.9628], ["O", 0.2297, 0.7028, 0.7247], ["O", 0.5182, 0.9674, 0.963], ["O", 0.9334, 0.5793, 0.7041], ["O", 0.6498, 0.1033, 0.6596], ["B", 0.3276, 0.9198, 0.7742], ["Ta", 0.0061, 0.4632, 0.8603], ["O", 0.3317, 0.9657, 0.8844], ["Ta", 0.3177, 0.8502, 0.6972], ["Ta", 0.5771, 0.1243, 0.7363], ["O", 0.1125, 0.2903, 0.964], ["O", 0.3475, 0.0026, 0.8357], ["O", 0.4883, 0.8168, 0.6685], ["O", 0.1783, 0.027, 0.9151]]}, "structure_after_r2scan": {"lattice_angstrom": [[9.567, 5.524, 0.0], [-9.567, 5.524, 0.0], [0.0, 0.0, 47.649]], "sites_fractional": [["Ga", 0.999, 0.5026, 0.5871], ["Ga", 0.1746, 0.8391, 0.5877], ["Ga", 0.9947, 0.9963, 0.5883], ["Ga", 0.1673, 0.3396, 0.5893], ["Ga", 0.3382, 0.6679, 0.5876], ["Ga", 0.334, 0.1711, 0.5884], ["Ga", 0.4976, 0.491, 0.5911], ["Ga", 0.659, 0.83, 0.5895], ["Ga", 0.4982, 0.0045, 0.5848], ["Ga", 0.6652, 0.3275, 0.5897], ["Ga", 0.8347, 0.6712, 0.5897], ["Ga", 0.8401, 0.1645, 0.5875], ["N", 0.171, 0.6693, 0.5751], ["N", 0.3342, 0.0074, 0.5731], ["N", 0.1611, 0.1677, 0.5767], ["N", 0.338, 0.5018, 0.5752], ["N", 0.4981, 0.8362, 0.5745], ["N", 0.5039, 0.3323, 0.5746], ["N", 0.6624, 0.6639, 0.5771], ["N", 0.8275, 0.9912, 0.5747], ["N", 0.673, 0.1655, 0.5748], ["N", 0.8297, 0.5008, 0.5766], ["N", 0.0046, 0.8355, 0.5755], ["N", 0.0004, 0.3364, 0.5747], ["Ga", 0.1678, 0.6673, 0.5342], ["Ga", 0.3329, 0.0013, 0.5332], ["Ga", 0.1659, 0.167, 0.5349], ["Ga", 0.3346, 0.5, 0.5345], ["Ga", 0.5, 0.8334, 0.5338], ["Ga", 0.5009, 0.3336, 0.5344], ["Ga", 0.6653, 0.6656, 0.5355], ["Ga", 0.8321, 0.9983, 0.5341], ["Ga", 0.6683, 0.1674, 0.534], ["Ga", 0.832, 0.5, 0.535], ["Ga", 0.0006, 0.8337, 0.5345], ["Ga", 0.0006, 0.3338, 0.5341], ["N", 0.0, 0.5, 0.5209], ["N", 0.1667, 0.8333, 0.5209], ["N", 0.0, 0.0, 0.5209], ["N", 0.1667, 0.3333, 0.5209], ["N", 0.3333, 0.6667, 0.5209], ["N", 0.3333, 0.1667, 0.5209], ["N", 0.5, 0.5, 0.5209], ["N", 0.6667, 0.8333, 0.5209], ["N", 0.5, 0.0, 0.5209], ["N", 0.6667, 0.3333, 0.5209], ["N", 0.8333, 0.6667, 0.5209], ["N", 0.8333, 0.1667, 0.5209], ["Ga", 0.0, 0.5, 0.4798], ["Ga", 0.1667, 0.8333, 0.4798], ["Ga", 0.0, 0.0, 0.4798], ["Ga", 0.1667, 0.3333, 0.4798], ["Ga", 0.3333, 0.6667, 0.4798], ["Ga", 0.3333, 0.1667, 0.4798], ["Ga", 0.5, 0.5, 0.4798], ["Ga", 0.6667, 0.8333, 0.4798], ["Ga", 0.5, 0.0, 0.4798], ["Ga", 0.6667, 0.3333, 0.4798], ["Ga", 0.8333, 0.6667, 0.4798], ["Ga", 0.8333, 0.1667, 0.4798], ["N", 0.1667, 0.6667, 0.4664], ["N", 0.3333, 1.0, 0.4664], ["N", 0.1667, 0.1667, 0.4664], ["N", 0.3333, 0.5, 0.4664], ["N", 0.5, 0.8333, 0.4664], ["N", 0.5, 0.3333, 0.4664], ["N", 0.6667, 0.6667, 0.4664], ["N", 0.8333, 1.0, 0.4664], ["N", 0.6667, 0.1667, 0.4664], ["N", 0.8333, 0.5, 0.4664], ["N", 0.0, 0.8333, 0.4664], ["N", 1.0, 0.3333, 0.4664], ["Ga", 0.1667, 0.6667, 0.4253], ["Ga", 0.3333, 1.0, 0.4253], ["Ga", 0.1667, 0.1667, 0.4253], ["Ga", 0.3333, 0.5, 0.4253], ["Ga", 0.5, 0.8333, 0.4253], ["Ga", 0.5, 0.3333, 0.4253], ["Ga", 0.6667, 0.6667, 0.4253], ["Ga", 0.8333, 1.0, 0.4253], ["Ga", 0.6667, 0.1667, 0.4253], ["Ga", 0.8333, 0.5, 0.4253], ["Ga", 0.0, 0.8333, 0.4253], ["Ga", 1.0, 0.3333, 0.4253], ["N", 0.0, 0.5, 0.4119], ["N", 0.1667, 0.8333, 0.4119], ["N", 0.0, 0.0, 0.4119], ["N", 0.1667, 0.3333, 0.4119], ["N", 0.3333, 0.6667, 0.4119], ["N", 0.3333, 0.1667, 0.4119], ["N", 0.5, 0.5, 0.4119], ["N", 0.6667, 0.8333, 0.4119], ["N", 0.5, 0.0, 0.4119], ["N", 0.6667, 0.3333, 0.4119], ["N", 0.8333, 0.6667, 0.4119], ["N", 0.8333, 0.1667, 0.4119], ["Ga", 0.0, 0.5, 0.3708], ["Ga", 0.1667, 0.8333, 0.3708], ["Ga", 0.0, 0.0, 0.3708], ["Ga", 0.1667, 0.3333, 0.3708], ["Ga", 0.3333, 0.6667, 0.3708], ["Ga", 0.3333, 0.1667, 0.3708], ["Ga", 0.5, 0.5, 0.3708], ["Ga", 0.6667, 0.8333, 0.3708], ["Ga", 0.5, 0.0, 0.3708], ["Ga", 0.6667, 0.3333, 0.3708], ["Ga", 0.8333, 0.6667, 0.3708], ["Ga", 0.8333, 0.1667, 0.3708], ["N", 0.1667, 0.6667, 0.3574], ["N", 0.3333, 1.0, 0.3574], ["N", 0.1667, 0.1667, 0.3574], ["N", 0.3333, 0.5, 0.3574], ["N", 0.5, 0.8333, 0.3574], ["N", 0.5, 0.3333, 0.3574], ["N", 0.6667, 0.6667, 0.3574], ["N", 0.8333, 1.0, 0.3574], ["N", 0.6667, 0.1667, 0.3574], ["N", 0.8333, 0.5, 0.3574], ["N", 0.0, 0.8333, 0.3574], ["N", 1.0, 0.3333, 0.3574], ["H", 0.3333, 1.0, 0.336], ["H", 0.1667, 0.1667, 0.336], ["H", 0.3333, 0.5, 0.336], ["H", 0.5, 0.8333, 0.336], ["H", 0.6667, 0.6667, 0.336], ["H", 0.6667, 0.1667, 0.336], ["H", 0.8333, 0.5, 0.336], ["H", 0.0, 0.8333, 0.336], ["H", 1.0, 0.3333, 0.336], ["Ga", 0.9951, 0.504, 0.9979], ["Ga", 0.1746, 0.8406, 0.9988], ["Ga", 0.9998, 0.9962, 0.0032], ["Ga", 0.1612, 0.3301, 0.0015], ["Ga", 0.3409, 0.6659, 0.9993], ["Ga", 0.3311, 0.1696, 0.9985], ["Ga", 0.5017, 0.4981, 0.0], ["Ga", 0.6678, 0.8348, 0.0001], ["Ga", 0.5, 0.9948, 0.0012], ["Ga", 0.6631, 0.3276, 0.0028], ["Ga", 0.8338, 0.6676, 0.9989], ["Ga", 0.8346, 0.1676, 0.002], ["N", 0.1707, 0.6682, 0.0107], ["N", 0.3386, 0.0068, 0.0134], ["N", 0.1655, 0.1659, 0.0143], ["N", 0.3322, 0.4953, 0.0128], ["N", 0.5016, 0.8309, 0.0147], ["N", 0.497, 0.3307, 0.0143], ["N", 0.6673, 0.6673, 0.013], ["N", 0.8344, 0.0003, 0.0143], ["N", 0.6658, 0.1622, 0.0152], ["N", 0.8288, 0.4998, 0.0134], ["N", 0.0036, 0.8294, 0.0137], ["N", 0.9988, 0.3399, 0.0133], ["Ga", 0.1674, 0.667, 0.0532], ["Ga", 0.3343, 0.0017, 0.0542], ["Ga", 0.1675, 0.1668, 0.0548], ["Ga", 0.3336, 0.4996, 0.0541], ["Ga", 0.5004, 0.8331, 0.0549], ["Ga", 0.4987, 0.3324, 0.0546], ["Ga", 0.667, 0.6667, 0.054], ["Ga", 0.8329, 0.9998, 0.0549], ["Ga", 0.6661, 0.1656, 0.0553], ["Ga", 0.833, 0.5005, 0.0543], ["Ga", 0.0006, 0.8318, 0.0545], ["Ga", 0.9998, 0.335, 0.0544], ["N", 0.0, 0.5, 0.0679], ["N", 0.1667, 0.8333, 0.0679], ["N", 0.0, 0.0, 0.0679], ["N", 0.1667, 0.3333, 0.0679], ["N", 0.3333, 0.6667, 0.0679], ["N", 0.3333, 0.1667, 0.0679], ["N", 0.5, 0.5, 0.0679], ["N", 0.6667, 0.8333, 0.0679], ["N", 0.5, 0.0, 0.0679], ["N", 0.6667, 0.3333, 0.0679], ["N", 0.8333, 0.6667, 0.0679], ["N", 0.8333, 0.1667, 0.0679], ["Ga", 0.0, 0.5, 0.109], ["Ga", 0.1667, 0.8333, 0.109], ["Ga", 0.0, 0.0, 0.109], ["Ga", 0.1667, 0.3333, 0.109], ["Ga", 0.3333, 0.6667, 0.109], ["Ga", 0.3333, 0.1667, 0.109], ["Ga", 0.5, 0.5, 0.109], ["Ga", 0.6667, 0.8333, 0.109], ["Ga", 0.5, 0.0, 0.109], ["Ga", 0.6667, 0.3333, 0.109], ["Ga", 0.8333, 0.6667, 0.109], ["Ga", 0.8333, 0.1667, 0.109], ["N", 0.1667, 0.6667, 0.1224], ["N", 0.3333, 1.0, 0.1224], ["N", 0.1667, 0.1667, 0.1224], ["N", 0.3333, 0.5, 0.1224], ["N", 0.5, 0.8333, 0.1224], ["N", 0.5, 0.3333, 0.1224], ["N", 0.6667, 0.6667, 0.1224], ["N", 0.8333, 1.0, 0.1224], ["N", 0.6667, 0.1667, 0.1224], ["N", 0.8333, 0.5, 0.1224], ["N", 0.0, 0.8333, 0.1224], ["N", 1.0, 0.3333, 0.1224], ["Ga", 0.1667, 0.6667, 0.1635], ["Ga", 0.3333, 1.0, 0.1635], ["Ga", 0.1667, 0.1667, 0.1635], ["Ga", 0.3333, 0.5, 0.1635], ["Ga", 0.5, 0.8333, 0.1635], ["Ga", 0.5, 0.3333, 0.1635], ["Ga", 0.6667, 0.6667, 0.1635], ["Ga", 0.8333, 1.0, 0.1635], ["Ga", 0.6667, 0.1667, 0.1635], ["Ga", 0.8333, 0.5, 0.1635], ["Ga", 0.0, 0.8333, 0.1635], ["Ga", 1.0, 0.3333, 0.1635], ["N", 0.0, 0.5, 0.177], ["N", 0.1667, 0.8333, 0.177], ["N", 0.0, 0.0, 0.177], ["N", 0.1667, 0.3333, 0.177], ["N", 0.3333, 0.6667, 0.177], ["N", 0.3333, 0.1667, 0.177], ["N", 0.5, 0.5, 0.177], ["N", 0.6667, 0.8333, 0.177], ["N", 0.5, 0.0, 0.177], ["N", 0.6667, 0.3333, 0.177], ["N", 0.8333, 0.6667, 0.177], ["N", 0.8333, 0.1667, 0.177], ["Ga", 0.0, 0.5, 0.218], ["Ga", 0.1667, 0.8333, 0.218], ["Ga", 0.0, 0.0, 0.218], ["Ga", 0.1667, 0.3333, 0.218], ["Ga", 0.3333, 0.6667, 0.218], ["Ga", 0.3333, 0.1667, 0.218], ["Ga", 0.5, 0.5, 0.218], ["Ga", 0.6667, 0.8333, 0.218], ["Ga", 0.5, 0.0, 0.218], ["Ga", 0.6667, 0.3333, 0.218], ["Ga", 0.8333, 0.6667, 0.218], ["Ga", 0.8333, 0.1667, 0.218], ["N", 0.1667, 0.6667, 0.2315], ["N", 0.3333, 1.0, 0.2315], ["N", 0.1667, 0.1667, 0.2315], ["N", 0.3333, 0.5, 0.2315], ["N", 0.5, 0.8333, 0.2315], ["N", 0.5, 0.3333, 0.2315], ["N", 0.6667, 0.6667, 0.2315], ["N", 0.8333, 1.0, 0.2315], ["N", 0.6667, 0.1667, 0.2315], ["N", 0.8333, 0.5, 0.2315], ["N", 0.0, 0.8333, 0.2315], ["N", 1.0, 0.3333, 0.2315], ["H", 0.3333, 1.0, 0.2529], ["H", 0.1667, 0.1667, 0.2529], ["H", 0.3333, 0.5, 0.2529], ["H", 0.5, 0.8333, 0.2529], ["H", 0.6667, 0.6667, 0.2529], ["H", 0.6667, 0.1667, 0.2529], ["H", 0.8333, 0.5, 0.2529], ["H", 0.0, 0.8333, 0.2529], ["H", 1.0, 0.3333, 0.2529], ["O", 0.9521, 0.524, 0.9613], ["O", 0.1549, 0.4377, 0.8776], ["O", 0.6612, 0.2766, 0.6267], ["Ta", 0.903, 0.2229, 0.7438], ["B", 0.813, 0.9107, 0.8505], ["Ta", 0.5216, 0.3419, 0.9375], ["O", 0.865, 0.2604, 0.8614], ["O", 0.8982, 0.5543, 0.8464], ["Ta", 0.1601, 0.532, 0.6457], ["O", 0.6175, 0.8314, 0.6277], ["O", 0.1559, 0.0566, 0.8347], ["O", 0.0982, 0.2281, 0.8269], ["B", 0.8971, 0.8262, 0.6427], ["B", 0.195, 0.6829, 0.7759], ["O", 0.9376, 0.0166, 0.9185], ["O", 0.0802, 0.6947, 0.7684], ["O", 0.5205, 0.2207, 0.714], ["Ta", 0.0813, 0.5544, 0.7069], ["O", 0.3227, 0.8014, 0.7795], ["O", 0.4688, 0.131, 0.9272], ["O", 0.3821, 0.6131, 0.9064], ["O", 0.3101, 0.1969, 0.9597], ["O", 0.2944, 0.2569, 0.7273], ["O", 0.2041, 0.691, 0.6729], ["Ta", 0.2015, 0.6241, 0.9051], ["O", 0.4802, 0.0328, 0.624], ["O", 0.752, 0.2315, 0.9103], ["B", 0.1445, 0.3654, 0.9394], ["B", 0.6067, 0.1493, 0.6378], ["B", 0.4038, 0.3149, 0.6407], ["O", 0.1266, 0.063, 0.6877], ["O", 0.9391, 0.964, 0.6285], ["O", 0.3384, 0.1895, 0.6262], ["O", 0.0031, 0.9828, 0.9648], ["O", 0.624, 0.2713, 0.9655], ["O", 0.5593, 0.0657, 0.862], ["Ta", 0.5185, 0.7788, 0.9336], ["Ta", 0.934, 0.7275, 0.8354], ["B", 0.9003, 0.0617, 0.64], ["O", 0.8406, 0.9689, 0.8242], ["O", 0.0294, 0.4058, 0.733], ["O", 0.1482, 0.4862, 0.9363], ["Ta", 0.9629, 0.1061, 0.7993], ["O", 0.1199, 0.7312, 0.9213], ["B", 0.1747, 0.1862, 0.8425], ["O", 0.1843, 0.4012, 0.6257], ["O", 0.7104, 0.4536, 0.9244], ["O", 0.8564, 0.7142, 0.6268], ["O", 0.8226, 0.0808, 0.7734], ["O", 0.0678, 0.4249, 0.6766], ["O", 0.9009, 0.8282, 0.6707], ["O", 0.8117, 0.1689, 0.964], ["O", 0.6538, 0.7431, 0.9152], ["Ta", 0.9471, 0.9563, 0.702], ["O", 0.9768, 0.8561, 0.7321], ["O", 0.6911, 0.8455, 0.9614], ["O", 0.0481, 0.4488, 0.8208], ["Ta", 0.1213, 0.1192, 0.9372], ["O", 0.4737, 0.037, 0.7662], ["O", 0.7673, 0.9639, 0.8704], ["O", 0.2781, 0.9715, 0.7155], ["O", 0.8941, 0.155, 0.6236], ["O", 0.8465, 0.6955, 0.9602], ["Ta", 0.657, 0.1357, 0.9437], ["O", 0.1271, 0.8368, 0.8362], ["Ta", 0.0422, 0.8465, 0.7677], ["Ta", 0.2982, 0.9453, 0.9257], ["Ta", 0.7205, 0.1035, 0.8808], ["B", 0.3438, 0.9661, 0.6377], ["O", 0.1701, 0.2944, 0.9181], ["O", 0.6297, 0.9789, 0.9159], ["O", 0.7514, 0.1365, 0.7136], ["O", 0.4126, 0.6716, 0.9639], ["O", 0.1688, 0.6559, 0.8679], ["O", 0.5176, 0.9548, 0.7125], ["Ta", 0.9075, 0.5866, 0.9285], ["Ta", 0.3418, 0.4393, 0.8818], ["O", 0.3524, 0.9865, 0.6656], ["O", 0.4432, 0.3779, 0.9067], ["O", 0.3633, 0.6864, 0.6286], ["O", 0.2523, 0.255, 0.8644], ["O", 0.4744, 0.4442, 0.6282], ["B", 0.4931, 0.7795, 0.6413], ["O", 0.5254, 0.4698, 0.9628], ["O", 0.4527, 0.5341, 0.8549], ["O", 0.9667, 0.1154, 0.7243], ["O", 0.9653, 0.4975, 0.8996], ["O", 0.3927, 0.3028, 0.6696], ["O", 0.2263, 0.8764, 0.6244], ["O", 0.9046, 0.7423, 0.7974], ["O", 0.8681, 0.0482, 0.668], ["Ta", 0.6763, 0.9829, 0.6856], ["O", 0.7361, 0.8785, 0.7054], ["O", 0.1804, 0.5545, 0.7802], ["O", 0.0297, 0.3051, 0.7818], ["O", 0.2361, 0.9601, 0.7752], ["O", 0.0373, 0.014, 0.7806], ["B", 0.4153, 0.0161, 0.8618], ["O", 0.8377, 0.8013, 0.855], ["Ta", 0.3228, 0.1717, 0.7001], ["Ta", 0.8296, 0.8314, 0.934], ["B", 0.22, 0.9805, 0.8366], ["O", 0.8949, 0.7397, 0.9101], ["O", 0.7524, 0.2673, 0.7539], ["B", 0.0875, 0.4374, 0.7942], ["O", 0.0229, 0.5342, 0.6252], ["O", 0.3624, 0.8065, 0.9201], ["O", 0.2341, 0.9015, 0.9626], ["O", 0.2454, 0.7112, 0.7242], ["O", 0.5203, 0.9647, 0.9628], ["O", 0.9442, 0.587, 0.7064], ["O", 0.6561, 0.1075, 0.659], ["B", 0.3443, 0.9321, 0.7738], ["Ta", 0.0105, 0.4598, 0.8594], ["O", 0.3345, 0.9594, 0.8841], ["Ta", 0.3286, 0.8574, 0.6969], ["Ta", 0.5901, 0.1364, 0.7357], ["O", 0.116, 0.286, 0.9637], ["O", 0.3604, 0.0319, 0.837], ["O", 0.4937, 0.823, 0.6688], ["O", 0.1804, 0.02, 0.9153]]}, "definitions": "The barrier for holes is the channel's valence edge less the insulator's, and that for electrons is the insulator's conduction edge less the channel's. By our own rule, the glass's valence edge passes over one filled level for every 20 anions, which in oxides usually puts it 0.2 to 0.7 eV under the highest, and with nitrogen can put it further. Its conduction edge passes over up to as many empty levels that are spread over fewer than ten atoms.", "run_times": ["r²SCAN and HSE06 on the channel's crystal (4 atoms): 11 s on 16 vCPUs (Intel Xeon).", "melt, quench and vibrations of the glass with PET-MAD, 6 runs (105 atoms): 1,685 to 2,879 s each on 4 vCPUs (AMD EPYC).", "r²SCAN relaxation of the glass in the DFT code, 6 runs (105 atoms): 260 to 585 s each on 16 vCPUs (AMD EPYC, Intel Xeon).", "levels of the glass in the DFT code, once with HSE06 and twice with dielectric-dependent PBE0, 6 runs (105 atoms): 234 to 442 s each on 16 vCPUs (AMD EPYC).", "melt and quench of the insulator on the channel with PET-MAD, 10 runs (289 atoms): 1,073 to 2,829 s each on 16 vCPUs (AMD EPYC).", "r²SCAN relaxation of the stack in the DFT code, 10 runs (379 atoms): 399 to 1,806 s each on 16 vCPUs (AMD EPYC, Intel Xeon)."]}